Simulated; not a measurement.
{"formula": "Sr4Ru3O12", "space_group": "Pmn2_1", "property": "relaxed structure and formation energy", "method": {"name": "r²SCAN", "program": "dft", "known_error": "On oxides and halides in our tests, it missed measured formation enthalpies by 0.07 eV per atom and volumes by 1% on average. Its competing phases and elements may have used any of our builds. Put on one zero, their energies agreed within 0.13 meV per atom in nine of ten, but about one magnetic run in fifty ended in another state."}, "notes": ["A learned potential took the relaxation's first steps, and DFT finished it. No distortion of lower symmetry was looked for, except any that an order of spins or orbitals brings, so the crystal may be unstable against one.", "The hull is built from a list of measured and predicted phases of these elements, in the same method. Most of those were relaxed by a learned potential and then loosely by DFT, which in a few left the potential's cell as it was.", "In our tests the cohesive energies of 22 transition metals missed by 0.4 eV per atom on average, and a compound carries its elements' errors in proportion.", "The states at the Fermi level are averaged over about 0.1 eV.", "A label such as Sr1 counts that element's sites, in the structure's order.", "The formation energy is relative to fcc Sr (ferromagnetic in r²SCAN, unlike the real metal; the moments lower that metal by about 8 meV per Sr atom), hcp Ru and O₂ molecules.", "Without a U, r²SCAN can turn an insulating oxide or halide with moments into a metal.", "The calculation leaves out spin–orbit coupling, which is strong on Ru, and can change or remove the moments, and with them the order and any gap.", "r²SCAN can give a metal moments that are too large, or that the real one lacks, and can choose the wrong order."], "caution": "Some of these results are doubtful; see the notes after them.", "structure": {"cell": {"a": 5.489, "b": 18.2, "c": 9.719}, "sites": [["Sr", "2a", 0, 0.0024, 0], ["Sr", "2a", 0, 0.1144, 0.3082], ["Sr", "2a", 0, 0.2597, 0.6613], ["Sr", "2a", 0, 0.3808, 0.9871], ["Sr", "2a", 0, 0.4969, 0.3335], ["Sr", "2a", 0, 0.6068, 0.0103], ["Sr", "2a", 0, 0.7534, 0.6617], ["Sr", "2a", 0, 0.8852, 0.3491], ["Ru", "2a", 0, 0.0618, 0.664], ["Ru", "2a", 0, 0.1877, 0.9923], ["Ru", "2a", 0, 0.3096, 0.3275], ["Ru", "2a", 0, 0.5591, 0.662], ["Ru", "2a", 0, 0.6842, 0.3228], ["Ru", "2a", 0, 0.8127, 0.9986], ["O", "2a", 0, 0.0189, 0.4902], ["O", "2a", 0, 0.1139, 0.8483], ["O", "2a", 0, 0.2615, 0.1373], ["O", "2a", 0, 0.3618, 0.4897], ["O", "2a", 0, 0.5072, 0.8217], ["O", "2a", 0, 0.6387, 0.5107], ["O", "2a", 0, 0.7281, 0.137], ["O", "2a", 0, 0.8859, 0.8703], ["O", "4b", 0.2402, 0.6218, 0.2681], ["O", "4b", 0.2426, 0.1359, 0.0801], ["O", "4b", 0.2457, 0.2387, 0.3888], ["O", "4b", 0.2473, 0.5104, 0.5744], ["O", "4b", 0.2485, 0.7553, 0.3895], ["O", "4b", 0.2476, 0.9926, 0.2281], ["O", "4b", 0.2489, 0.374, 0.2572], ["O", "4b", 0.2491, 0.8588, 0.1094]], "relaxed_in": "r²SCAN", "before_relaxation": {"source": "a calculated one from the Materials Project", "space_group": "Pnma", "cell": {"a": 18.333, "b": 5.576, "c": 9.794}, "sites": [["Sr", "4c", 0.0068, 0.25, 0.2493], ["Sr", "4c", 0.1348, 0.25, 0.5663], ["Sr", "4c", 0.2501, 0.25, 0.9186], ["Sr", "4c", 0.3612, 0.25, 0.6004], ["Ru", "4c", 0.0624, 0.25, 0.9174], ["Ru", "4c", 0.3079, 0.25, 0.2508], ["Ru", "4c", 0.437, 0.25, 0.9151], ["O", "4a", 0, 0, 0], ["O", "4b", 0, 0, 0.5], ["O", "4c", 0.1223, 0.25, 0.0716], ["O", "4c", 0.258, 0.25, 0.4176], ["O", "4c", 0.3763, 0.25, 0.0839], ["O", "4c", 0.4975, 0.25, 0.7513], ["O", "8d", 0.1215, 0.0019, 0.8314], ["O", "8d", 0.1217, 0.5082, 0.3415], ["O", "8d", 0.2437, 0.5001, 0.6704]]}}, "values": {"formation_energy_eV_per_atom": -2.05, "energy_above_hull_meV_per_atom": 12, "cohesive_energy_eV_per_atom": 5.22, "band_gap_eV": 0.0, "states_at_fermi_level_per_eV_per_atom": 0.28, "unenhanced_sommerfeld_coefficient_mJ_per_K2_per_mol_of_atoms": 0.66, "density_g_per_cm3": 5.79, "volume_Å3_per_atom": 12.77, "magnetic_order": "ferrimagnetic", "kind_of_order_is_decided_in_this_method": true, "net_moment_μB_per_formula_unit": 2.37, "dimensions_of_bonding": 3, "is_polar": true, "nearest_neighbours_Å": {"Ru–O": 1.81, "Sr–O": 2.47}, "neighbours": {"Sr1 and Sr6": "10 O at 2.47 to 2.99 Å [more O from 3.13 Å]", "Sr2": "9 O at 2.48 to 2.81 Å [1 more O at 3.15 Å]", "Sr3 and Sr8": "11 O at 2.50 to 3.00 Å [more O from 3.22 Å]", "Sr4 and Sr7": "12 O at 2.55 to 3.15 Å [SrO₁₂ cuboctahedron]", "Sr5": "12 O at 2.70 to 3.10 Å [SrO₁₂ anticuboctahedron]", "Ru1, Ru2, Ru3 and Ru5": "6 O at 1.81 to 2.07 Å [RuO₆ octahedron, uneven bonds, angles 84 to 100°]", "Ru4": "6 O (1 at 1.82, 2 at 1.83 and 3 at 2.06 Å) [RuO₆ octahedron, uneven bonds, angles 84 to 98°]", "Ru6": "6 O at 1.83 to 2.04 Å [RuO₆ octahedron, uneven bonds]", "O1, O5, O9, O10, O12 and O14": "1 Ru at 1.81 to 1.86 Å and 4 Sr at 2.48 to 2.99 Å", "O2, O3, O7 and O11": "2 Ru at 1.94 to 2.04 Å (155 to 164° apart) and 3 Sr at 2.51 to 3.00 Å", "O4": "1 Ru at 1.84 Å and 4 Sr (1 at 2.50, 2 at 2.81 and 1 at 2.89 Å)", "O6, O13 and O15": "2 Ru at 1.92 to 2.06 Å (160 to 174° apart) and 4 Sr at 2.55 to 3.10 Å", "O8": "1 Ru at 1.83 Å and 4 Sr (1 at 2.47, 2 at 2.81 and 1 at 3.15 Å)", "O16": "2 Ru at 1.93 and 2.07 Å (157° apart) and 2 Sr at 2.61 and 2.74 Å"}, "shortest_distances_of_other_pairs_Å": {"Sr–Ru": 3.32, "Sr–Sr": 3.62, "Ru–Ru": 3.91}, "lowest_mixture_of_other_formulas": [{"formula": "Sr5Ru4O15", "space_group": "P-3c1", "share_of_atoms": 0.789, "formation_energy_eV_per_atom": -2.084, "structure_is_by_analogy": true}, {"formula": "Sr7Ru4O19", "space_group": "C2/m", "share_of_atoms": 0.197, "formation_energy_eV_per_atom": -2.107, "structure_is_by_analogy": true}, {"formula": "O2", "space_group": "C2/m", "share_of_atoms": 0.013, "formation_energy_eV_per_atom": -0.028, "structure_is_from": "the Materials Project"}], "energy_above_that_mixture_meV_per_atom": 12}, "notes_on_the_results": {"notes": ["The crystal's relaxation moved far from the starting structure.", "The crystal's relaxation began in space group Pnma with 76 atoms in the primitive cell, and didn't keep that symmetry.", "Through its 9 to 12 O, each Sr shares faces with 3 to 7 Sr and 0 to 7 Ru, edges with 0 to 3 Sr and 0 to 4 Ru, and corners with 4 to 12 Sr and 0 to 3 Ru. Through its 6 O, each Ru shares faces with 3 to 7 Sr, edges with 0 to 3 Sr, and corners with 0 to 4 Sr and 3 to 5 Ru (Ru–O–Ru 155 to 174°).", "Another structure of this formula, one from the Materials Project in space group Pmc2_1, lies 4 meV per atom below the crystal, which counts as a tie, and has nearly the same volume.", "Its Fermi level lies about 0.3 eV below a gap of about 0.4 eV, with 4 holes between them for every 76 atoms."]}, "run_times": {"relaxation_and_ground_state": ["The learned potential PET-MAD, first guess at the structure, which DFT may not use (76 atoms): 30 s on 4 vCPUs (AMD EPYC).", "r²SCAN single point, 54 runs (76 atoms): from 70 s (12 k-points, spin-polarised) to 20 min (30 k-points, spin-polarised, light settings) on 4 vCPUs, summing to 4.1 h.", "r²SCAN single point, 18 runs (spin-polarised): from 33 s (76 atoms, 30 k-points, light settings) to 4.9 min (152 atoms, 16 k-points, light settings) on 16 vCPUs, summing to 38 min.", "r²SCAN single point, 7 runs (spin-polarised, light settings): from 5 s (76 atoms, 30 k-points) to 9 s (152 atoms, 16 k-points) on one H100 GPU, summing to 52 s.", "r²SCAN relaxation, 6 runs (76 atoms, 48 k-points): from 49 s (7 steps) to 9.7 min (spin-polarised, 10 steps) on 16 vCPUs, summing to 24 min.", "r²SCAN relaxation, 2 runs (76 atoms, 48 k-points, spin-polarised): 9 s (7 steps) and 14 s (8 steps) on one H100 GPU.", "r²SCAN single point with band energies, 2 runs (76 atoms, 135 k-points, spin-polarised): 5.0 min (bands at 84 k-points) and 5.7 min (bands at 24 k-points) on 16 vCPUs (AMD EPYC).", "Together these used 36 vCPU-hours and 74 s of an H100."]}}